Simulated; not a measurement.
{"formula": "KYP2O7", "space_group": "Cmcm", "property": "Bader charges", "method": {"name": "r²SCAN, with Bader's analysis of the density", "program": "our DFT code", "known_error": "In our tests on over 100 crystals, our DFT code's and VASP's mean charges of an element differed by 0.01 e in the median, and by about 0.3 e at most, in perchlorates, where our DFT code's match a calculation with all the electrons."}, "notes": ["A Bader charge is not an oxidation state: in a salt it's usually smaller, and in an alloy it also counts how the atoms share the space.", "Our own script averages the atoms' charges, and gives any maximum of the density on a bond between two like atoms of a non-metal or metalloid to those atoms.", "The remaining notes are on the crystal's structure and ground state.", "The gap in r²SCAN is typically 20 to 30% too narrow, by our tests."], "structure": {"cell": {"a": 5.744, "b": 9.21, "c": 12.212}, "sites": [["K", "4c", 0, 0.3027, 0.25], ["Y", "4a", 0, 0, 0], ["P", "8f", 0, 0.3574, 0.6293], ["O", "4c", 0, 0.719, 0.25], ["O", "8f", 0, 0.2301, 0.552], ["O", "16h", 0.2197, 0.4486, 0.6242]], "relaxed_in": "r²SCAN", "starting_structure": "a calculated one from the Materials Project"}, "values": {"mean_charges_e": {"K": 0.91, "Y": 2.38, "P": 3.87, "O": -1.58}, "mean_basin_volumes_Å3": {"K": 21.2, "Y": 12.5, "P": 2.8, "O": 17.4}}, "ground_state": {"method": "r²SCAN", "program": "our DFT code", "energy_above_hull_meV_per_atom": 14, "magnetic_order": "none"}, "run_times": {"this_property": ["Our DFT code, r²SCAN single point with Bader charges (22 atoms, 147 k-points): 12 s on 16 vCPUs (AMD EPYC)."]}}